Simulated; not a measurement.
{"formula": "KCuNpS3", "space_group": "Cmcm", "property": "a calculation that gave no result", "of": {"calculation": "the dielectric response"}, "method": {"name": "the dielectric response, for the crystal as relaxed in r²SCAN", "program": "dft"}, "notes": ["Perturbation theory here doesn't take r²SCAN with spin. So this calculation moves atoms for the vibrations and the Born charges, and takes the electronic permittivity from HSE06, or failing that from PBEsol. It also repeats the whole in PBEsol, for comparison.", "The remaining notes are on the crystal's structure and ground state.", "A partly filled 5f shell has several states in r²SCAN, and a calculation can end in one that is up to 0.1 eV per atom above the lowest, with another gap and another ranking of the magnetic orders.", "The ground state's moments on neptunium are the spins alone, without the orbital moments that spin–orbit coupling brings. The real moments on neptunium, and their order, may be quite different, or they may vanish.", "r²SCAN puts the filled 5f levels of neptunium too high and the empty ones too low, so the real gap may be much wider than r²SCAN's.", "r²SCAN can choose the wrong magnetic order, or give one to a crystal that really has none."], "caution": "The crystal's structure or ground state is in some doubt; see the notes after the results.", "structure": {"cell": {"a": 3.982, "b": 13.916, "c": 10.31}, "sites": [["K", "4c", 0, 0.2569, 0.25], ["Cu", "4c", 0, 0.5329, 0.25], ["Np", "4a", 0, 0, 0], ["S", "4c", 0, 0.939, 0.25], ["S", "8f", 0, 0.3768, 0.5644]], "relaxed_in": "r²SCAN", "starting_structure": "a measured one from the Crystallography Open Database"}, "ground_state": {"method": "r²SCAN", "program": "dft", "energy_above_hull_meV_per_atom": 0, "magnetic_order": "ferromagnetic", "kind_of_order_is_decided_in_this_method": false}, "notes_on_the_results": {"notes": ["The electrons settled in another state.", "The remaining notes are on the crystal's structure and ground state.", "The magnetic order is undecided, since the states that were compared may fill their orbitals differently.", "An earlier run with moments ended about 31 meV per atom below the ground state that is given, in a state of the electrons that the final runs didn't find again. So the crystal's energy is probably too high by about that, and the differences between its magnetic orders are in doubt."]}, "run_times": {"this_calculation": ["r²SCAN single point with Berry-phase polarisation (12 atoms, 400 k-points, spin-polarised): 3.7 min on 16 vCPUs (AMD EPYC)."]}}